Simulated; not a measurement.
{"formula": "LiZnPO4", "space_group": "Cc", "property": "the electronic and static permittivities, Born charges and optical vibrations at Γ", "method": {"name": "the dielectric response, starting from the crystal as relaxed in r²SCANh", "program": "our DFT code", "in_general": "Perturbation theory gives the electronic permittivity and, except in most magnets, the Born charges. Where it can't take the ground state's functional, another stands in. Harmonic vibrations give the ions' part. Against measurements, r²SCAN's electronic permittivity was typically 5% off (HSE06's 2%), at worst 31% high or 66% low, and the top frequency 3%. Across 120 crystals, r²SCAN's static permittivity was typically 4% off below 20, and 21% above. Our DFT code gives the electrons' response and force constants. A repeat uses VASP. Our own scripts take slopes where runs give only forces or Berry phases, impose symmetry and sum rules, find the modes, and apply Gonze and Lee's formulas."}, "structure": {"cell": {"a": 17.208, "b": 9.717, "c": 17.056, "beta": 111.02}, "sites": [["Li", "4a", 0, 0.0326, 0], ["Li", "4a", 0.0273, 0.4379, 0.4981], ["Li", "4a", 0.0351, 0.32, 0.7477], ["Li", "4a", 0.0668, 0.2116, 0.2493], ["Li", "4a", 0.2463, 0.2855, 0.9983], ["Li", "4a", 0.2808, 0.1917, 0.4985], ["Li", "4a", 0.2856, 0.0707, 0.7484], ["Li", "4a", 0.3161, 0.4608, 0.2493], ["Zn", "4a", 0.1212, 0.2132, 0.6231], ["Zn", "4a", 0.1537, 0.3177, 0.1235], ["Zn", "4a", 0.1611, 0.4368, 0.3729], ["Zn", "4a", 0.187, 0.0339, 0.8724], ["Zn", "4a", 0.3718, 0.0361, 0.1227], ["Zn", "4a", 0.403, 0.4297, 0.6237], ["Zn", "4a", 0.4088, 0.3106, 0.8728], ["Zn", "4a", 0.4399, 0.2143, 0.3731], ["P", "4a", 0.1892, 0.032, 0.0607], ["P", "4a", 0.217, 0.4371, 0.562], ["P", "4a", 0.2199, 0.3118, 0.8099], ["P", "4a", 0.2504, 0.2162, 0.3115], ["P", "4a", 0.437, 0.2831, 0.0604], ["P", "4a", 0.4686, 0.1876, 0.5624], ["P", "4a", 0.4717, 0.0623, 0.8096], ["P", "4a", 0.4985, 0.4677, 0.3115], ["O", "4a", 0.0113, 0.1881, 0.8244], ["O", "4a", 0.0153, 0.2502, 0.6373], ["O", "4a", 0.0444, 0.4061, 0.0775], ["O", "4a", 0.0507, 0.3516, 0.3253], ["O", "4a", 0.0761, 0.029, 0.3003], ["O", "4a", 0.1124, 0.032, 0.5719], ["O", "4a", 0.1388, 0.3499, 0.5481], ["O", "4a", 0.1459, 0.4099, 0.7934], ["O", "4a", 0.1722, 0.2506, 0.235], ["O", "4a", 0.1748, 0.1875, 0.0465], ["O", "4a", 0.2011, 0.474, 0.983], ["O", "4a", 0.2068, 0.0307, 0.486], ["O", "4a", 0.2044, 0.2148, 0.7347], ["O", "4a", 0.2302, 0.2209, 0.887], ["O", "4a", 0.2344, 0.4655, 0.1374], ["O", "4a", 0.237, 0.28, 0.3884], ["O", "4a", 0.261, 0.0601, 0.3248], ["O", "4a", 0.2666, 0.0027, 0.1395], ["O", "4a", 0.293, 0.3439, 0.5774], ["O", "4a", 0.2992, 0.397, 0.8259], ["O", "4a", 0.3282, 0.2749, 0.2995], ["O", "4a", 0.3605, 0.2196, 0.0724], ["O", "4a", 0.3903, 0.1002, 0.5471], ["O", "4a", 0.397, 0.1589, 0.7935], ["O", "4a", 0.4207, 0.4999, 0.7342], ["O", "4a", 0.4248, 0.4392, 0.0476], ["O", "4a", 0.4512, 0.2232, 0.983], ["O", "4a", 0.4554, 0.035, 0.2345], ["O", "4a", 0.4554, 0.2803, 0.4855], ["O", "4a", 0.4843, 0.0275, 0.3878], ["O", "4a", 0.4828, 0.4697, 0.8874], ["O", "4a", 0.4846, 0.2827, 0.6387]], "relaxed_in": "r²SCANh", "starting_structure": "a measured one from the Crystallography Open Database"}, "values": {"electronic_permittivity": null, "static_permittivity": null, "refractive_index": null, "birefringence": null, "lowest_optical_vibration_at_Γ_in_cm⁻¹": null, "highest_vibration_at_Γ_without_the_longitudinal_shift_in_cm⁻¹": null, "highest_vibration_at_Γ_with_the_longitudinal_shift_in_cm⁻¹": null}, "notes_on_the_results": {"notes": ["Permittivity: no result. This cell's response would need more memory than we allow."]}, "run_times": {"this_calculation": ["Our DFT code, r²SCANh DFPT Γ-point phonons with their ground state, out of memory (112 atoms, 3 k-points): 5.0 min on 32 vCPUs (AMD EPYC)."]}}